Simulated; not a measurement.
{"formula": "K2Tl(HF2)F4", "space_group": "P-1", "property": "spin–orbit splittings at the band edges", "method": {"name": "r²SCAN with spin–orbit coupling", "program": "dft", "known_error": "In our tests on 11 semiconductors with no atom heavier than tellurium, r²SCAN's split-off energies were typically 5% under the measured ones (in Carrier and Wei, arXiv:cond-mat/0403409), while its gaps are usually too narrow, and its spin splittings have had only one test against measurement (Sakano et al., arXiv:1205.3005)."}, "notes": ["The bands, and so the gap, were made self-consistent with spin–orbit coupling, with no atom moved.", "The crystal has an inversion, which with time reversal keeps every level twofold, so no band's spins are split.", "Coordinates of k are in the reciprocal axes of the conventional cell.", "The remaining notes are on the crystal's structure and ground state.", "The gap of a halide in r²SCAN is typically 25 to 35% too narrow, by our tests."], "caution": "The crystal's structure or ground state is in some doubt; see the notes after the results.", "values": {"r²SCAN_gap_without_the_coupling_eV": 3.63, "r²SCAN_gap_with_the_coupling_eV": 3.62, "valence_top_at": "zone-boundary point k = (0.5, −0.5, 0)", "conduction_bottom_at": "Γ", "valence_spin_splitting_meV": 0, "valence_spin_splitting_coefficient_α_eV_Å": 0, "conduction_spin_splitting_meV": 0, "conduction_spin_splitting_coefficient_α_eV_Å": 0}, "structure": {"cell": {"a": 3.878, "b": 7.096, "c": 6.309, "alpha": 118.59, "beta": 91.47, "gamma": 99.61}, "sites": [["K", "2i", 0.4017, 0.6888, 0.3033], ["Tl", "1a", 0, 0, 0], ["H", "1g", 0, 0.5, 0.5], ["F", "2i", 0.1127, 0.3465, 0.4354], ["F", "2i", 0.1019, 0.2849, 0.9653], ["F", "2i", 0.5043, 0.0342, 0.2203]], "relaxed_in": "r²SCAN", "starting_structure": "a calculated one from the Alexandria database"}, "ground_state": {"method": "r²SCAN", "program": "dft", "energy_above_hull_meV_per_atom": 52, "magnetic_order": "none"}, "notes_on_the_results": {"notes": ["Without the coupling, neither edge is a threefold level that lies clear of the other bands, so no split-off energy is given.", "The remaining notes are on the crystal's structure and ground state.", "The crystal's relaxation moved far from the starting structure."]}, "run_times": {"this_property": ["r²SCAN+SOC single point with band energies (10 atoms, 72 k-points, with a search for the band edges over many further k-points): 7 s on 16 vCPUs (AMD EPYC)."]}}